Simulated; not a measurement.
{"formula": "Bi2Te2O7", "space_group": "C2/m", "property": "band gap under pressure", "method": {"name": "r²SCAN, from cells of slightly less and more volume with the shape and atoms relaxed, at 0 K", "program": "dft", "known_error": "In our tests of r²SCAN on nine mostly stiff crystals without moments, the gap's dE/d ln V was on average 1.0 eV from the measured one and its dE/dP 7 meV per GPa, though a soft crystal's error per GPa can be many times that."}, "notes": ["The slopes leave out spin–orbit coupling, which can change them.", "The remaining notes are on the crystal's structure and ground state.", "With spin–orbit coupling a gap in r²SCAN is usually too narrow, so it needn't be nearer the real one than the gap without."], "structure": {"cell": {"a": 8.161, "b": 7.837, "c": 5.853, "beta": 98.38}, "sites": [["Bi", "4g", 0, 0.277, 0], ["Te", "4i", 0.2463, 0, 0.5756], ["O", "2c", 0, 0, 0.5], ["O", "4i", 0.4999, 0, 0.2273], ["O", "8j", 0.2331, 0.1877, 0.7768]], "relaxed_in": "r²SCAN", "starting_structure": "a calculated one from the Alexandria database"}, "values": {"gap_slope_with_pressure_meV_per_GPa": 66.4, "gap_slope_with_log_volume_eV": -1.8, "least_direct_gap_slope_with_log_volume_eV": -2.02, "hydrostatic_bulk_modulus_GPa": 27.1}, "ground_state": {"method": "r²SCAN", "program": "dft", "energy_above_hull_meV_per_atom": 52, "band_gap_eV": 2.95, "band_gap_with_spin_orbit_eV": 2.72, "magnetic_order": "none"}, "notes_on_the_results": {"notes": ["With 2% less and more volume (steps of 0.02 in ln V), and the shape and atoms relaxed, the pressure changes by +0.59 and −0.49 GPa, which is a bulk modulus of 27.1 GPa. Each 1% of volume changes a by −0.01%, b by 0.47% and c by 0.55%, and the angles too.", "The r²SCAN gap changes by +38 meV when squeezed and by −34 meV when stretched, so dE/d ln V is −1.80 eV and dE/dP is 66.4 meV per GPa.", "The least direct gap changes by +44 meV when squeezed and by −37 meV when stretched, so its dE/d ln V is −2.02 eV and its dE/dP is 74.6 meV per GPa.", "The remaining notes are on the crystal's structure and ground state.", "The crystal lies 52 meV per atom above another structure of this formula, one from the Materials Project in space group Pbcn.", "Without spin–orbit coupling, a wide gap in r²SCAN of an oxide of Bi is typically within about 10% of the measured edge of absorption."]}, "run_times": {"this_property": ["r²SCAN relaxation in a fixed cell, 7 runs (11 atoms, 240 k-points): from 9 s (3 steps) to 22 s (7 steps) on 16 vCPUs (AMD EPYC), summing to 1.9 min.", "r²SCAN single point with band energies, 3 runs (11 atoms): from 10 s (45 k-points, bands at 55 k-points) to 11 s (45 k-points, bands at 49 k-points) on 4 vCPUs (AMD EPYC), summing to 32 s.", "Together these used 32 vCPU-minutes."]}}